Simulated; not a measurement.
{"formula": "Ba2FeWO6", "space_group": "R-3m", "property": "band gap", "method": {"name": "HSE06, without phonons or spin–orbit coupling, but for the values that name the coupling", "program": "dft", "known_error": "In our tests on 44 magnetic insulators of 3d metals, HSE06 missed the measured gap, mostly an edge of absorption, by 0.7 eV on average, and was usually too wide."}, "notes": ["Whether the gap is direct is judged in the zone of the magnetic cell, which is twice as large as the crystal's primitive cell and folds its bands.", "That is with the moments along c, and is only an estimate, since a magnet's band edges may be other states in the two methods.", "The remaining notes are on the crystal's structure and ground state.", "r²SCAN+U can choose the wrong magnetic order, or give one to a crystal that really has none."], "structure": {"cell": {"a": 5.86, "c": 28.261}, "sites": [["Ba", "6c", 0, 0, 0.1287], ["Ba", "6c", 0, 0, 0.283], ["Fe", "6c", 0, 0, 0.4063], ["W", "3a", 0, 0, 0], ["W", "3b", 0, 0, 0.5], ["O", "18h", 0.1555, 0.8445, 0.0389], ["O", "18h", 0.1554, 0.8446, 0.4602]], "relaxed_in": "r²SCAN+U (U = 2.5 eV on Fe and 3 eV on W)", "starting_structure": "a calculated one from the Alexandria database"}, "values": {"band_gap_eV": 2.33, "gap_type": "indirect", "least_direct_gap_eV": 2.4, "band_gap_with_spin_orbit_eV": 2.26, "sizes_of_the_largest_moments_within_atomic_spheres_μB": {"Fe": 3.48}}, "measured": ["Measured on Ba2FeWO6 (I4/m): ordered moment 3.49 μB (for Fe, 10 K, neutron powder diffraction)."], "ground_state": {"method": "r²SCAN+U", "program": "dft", "energy_above_hull_meV_per_atom": 41, "band_gap_eV": 1.91, "band_gap_with_spin_orbit_eV": 1.84, "magnetic_order": "antiferromagnetic"}, "notes_on_the_results": {"notes": ["The gap with spin–orbit coupling is HSE06's, less the 0.07 eV that the coupling takes from the gap in r²SCAN+U on this structure.", "The remaining notes are on the crystal's structure and ground state.", "The crystal lies 41 meV per atom above another structure of this formula, one from the Materials Project in space group C2/c."]}, "run_times": {"this_property": ["HSE06 single point with band energies, 2 runs (40 atoms, 12 k-points, bands at 6 k-points, spin-polarised): 95 s to 1.8 min each on 32 vCPUs (AMD EPYC).", "PBEsol+U single point, 2 runs (40 atoms, 9 k-points, spin-polarised): 22 to 26 s each on 4 vCPUs (AMD EPYC).", "PBEsol+U search for the lowest filling of the orbitals (40 atoms, 9 k-points, spin-polarised, light settings): 5.1 min on 4 vCPUs (AMD EPYC).", "Together these used 2.2 vCPU-hours."]}}